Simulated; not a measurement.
{"formula": "Cs2LiAlH6", "space_group": "P-3m1", "property": "relaxed structure and formation energy", "method": {"name": "r²SCAN", "program": "dft", "known_error": "On compounds other than oxides and halides in our tests, it missed measured formation enthalpies by 0.06 eV per atom and volumes by 1.6% on average. Its competing phases and elements may have used any of our builds. Put on one zero, their energies agreed within 0.13 meV per atom in nine of ten, but about one magnetic run in fifty ended in another state."}, "notes": ["A learned potential took the relaxation's first steps, and DFT finished it. No distortion of lower symmetry was looked for, except any that an order of spins or orbitals brings, so the crystal may be unstable against one.", "The hull is built from a list of measured and predicted phases of these elements, in the same method. Most of those were relaxed by a learned potential and then loosely by DFT, which in a few left the potential's cell as it was.", "The formation energy leaves out zero-point energy, which matters with so much hydrogen.", "The formation energy is relative to bcc Cs, bcc Li, fcc Al and H₂ molecules.", "Our list of phases has no other structure of this formula, so none was compared.", "The gap in r²SCAN is typically 20 to 30% too narrow, by our tests."], "values": {"formation_energy_eV_per_atom": -0.381, "energy_above_hull_meV_per_atom": 0, "cohesive_energy_eV_per_atom": 2.44, "band_gap_eV": 3.29, "gap_is_direct": false, "least_direct_gap_eV": 3.33, "density_g_per_cm3": 3.13, "volume_Å3_per_atom": 16.25, "magnetic_order": "none", "dimensions_of_bonding": 3, "is_polar": false, "nearest_neighbours_Å": {"Al–H": 1.76, "Li–H": 1.97, "Cs–H": 3.12}, "neighbours": {"Cs": "12 H (6 at 3.12, 3 at 3.17 and 3 at 3.38 Å) [distorted CsH₁₂ anticuboctahedron]", "Li": "6 H at 1.97 Å [LiH₆ octahedron, angles 76 to 104°]", "Al": "6 H at 1.76 Å [AlH₆ octahedron]", "H": "1 Al at 1.76 Å, 1 Li at 1.97 Å and 4 Cs (2 at 3.12, 1 at 3.17 and 1 at 3.38 Å)"}, "shortest_distances_of_other_pairs_Å": {"Li–Al": 2.46, "Cs–Li": 3.76, "Cs–Al": 3.78}, "lowest_mixture_of_other_formulas": [{"formula": "Cs2AlH5", "space_group": "Pmn2_1", "share_of_atoms": 0.8, "formation_energy_eV_per_atom": -0.328, "structure_is_by_analogy": true}, {"formula": "LiH", "space_group": "Fm-3m", "share_of_atoms": 0.2, "formation_energy_eV_per_atom": -0.468, "structure_is_from": "the Materials Project"}], "energy_above_that_mixture_meV_per_atom": -25}, "structure": {"cell": {"a": 6.175, "c": 4.92}, "sites": [["Cs", "2d", "1/3", "2/3", 0.2458], ["Li", "1a", 0, 0, 0], ["Al", "1b", 0, 0, 0.5], ["H", "6i", 0.1311, 0.8689, 0.7175]], "relaxed_in": "r²SCAN", "before_relaxation": {"source": "a calculated one, made by putting other elements into a structure from the Materials Project or the Crystallography Open Database and relaxing it with the learned potential PET-OMat", "space_group": "P-3m1", "cell": {"a": 6.221, "c": 4.95}, "sites": [["Cs", "2d", "1/3", "2/3", 0.2521], ["Li", "1a", 0, 0, 0], ["Al", "1b", 0, 0, 0.5], ["H", "6i", 0.1314, 0.8686, 0.7179]]}}, "notes_on_the_results": {"notes": ["Through its 6 H, Li shares faces with 2 Al. Through its 6 H, Al shares faces with 2 Li. That count leaves out Cs.", "The relaxed crystal is itself among the listed phases, one built by analogy with a form of Cs₂LiAlF₆.", "No moments survive from a start with parallel spins.", "The band gap is indirect, from M to Γ. The least direct gap lies at Γ."]}, "run_times": {"relaxation_and_ground_state": ["r²SCAN single point, 2 runs (10 atoms): 7 s (252 k-points) and 9 s (80 k-points, spin-polarised) on 4 vCPUs.", "r²SCAN relaxation (10 atoms, 80 k-points, 5 steps): 7 s on 4 vCPUs (Intel Xeon).", "r²SCAN single point with band energies, 3 runs (10 atoms, 80 k-points): from 5 s (bands at 21 k-points) to 8 s (bands at 12 k-points) on 4 vCPUs, summing to 20 s.", "Together these used 2.9 vCPU-minutes."]}}